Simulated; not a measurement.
{"material": "amorphous N₅₀Ta₃₆Si₁₄", "nominal_atomic_percent": {"N": 50.0, "Si": 14.0, "Ta": 36.0}, "how_its_cells_were_made": "The learned potential PET-MAD-S 1.6 cooled 6 melts of about 100 atoms (starting temperature 3600 to 3900 K) at 79 to 86 K/ps, with its pressure corrected to DFT's, to 45% of their starting temperature, and then to 300 K in a few ps. VASP, in r²SCAN at one k-point, without spin, then relaxed each glass's atoms and volume at 0 K. Springs keep nitrogen atoms from pairing while a cell is hot, so a real melt might lose that nitrogen as gas. So fast a quench leaves more disorder than a real glass has, and the composition may really crystallise or unmix. A quench can leave far fewer Si–N bonds than a sputtered film has.", "cell": "Number 6 of 6. One cell's values scatter about the glass's.", "atoms_in_the_cell": {"N": 50, "Si": 14, "Ta": 36}, "structure": {"method": "A learned potential's quench, relaxed in r²SCAN by VASP.", "cubic_cell_side_angstrom": 10.835, "positions_angstrom": {"N": [[4.28, 2.92, 10.53], [1.81, 1.6, 0.1], [6.18, 0.89, 5.4], [2.06, 1.14, 8.39], [9.59, 6.45, 5.43], [2.91, 10.4, 3.17], [4.25, 0.34, 0.97], [5.31, 7.33, 1.47], [6.69, 8.36, 5.99], [5.11, 1.21, 8.2], [10.63, 3.75, 7.74], [0.29, 6.8, 8.75], [1.87, 6.03, 6.72], [1.02, 5.53, 3.99], [4.87, 5.73, 7.23], [2.07, 9.01, 0.37], [9.84, 3.73, 4.79], [0.0, 7.75, 1.8], [4.23, 4.55, 1.99], [7.01, 3.52, 4.41], [9.52, 6.55, 10.71], [6.58, 6.09, 3.6], [3.55, 2.11, 3.25], [0.19, 1.96, 3.1], [3.73, 0.6, 5.71], [3.76, 5.35, 4.73], [9.93, 9.22, 10.35], [3.28, 8.25, 5.77], [0.28, 10.69, 1.66], [10.3, 0.93, 9.35], [8.48, 8.45, 3.31], [4.94, 3.27, 6.38], [7.38, 5.46, 6.28], [1.69, 3.59, 1.99], [8.93, 0.44, 4.15], [2.8, 4.07, 8.72], [6.16, 1.56, 2.7], [3.97, 6.7, 9.91], [0.76, 0.24, 5.11], [0.97, 8.38, 4.5], [2.92, 7.6, 2.6], [5.38, 8.54, 8.52], [1.86, 3.39, 5.69], [9.69, 1.43, 6.37], [7.52, 2.51, 7.06], [7.77, 10.79, 8.73], [5.47, 9.47, 3.34], [1.7, 5.82, 0.2], [8.5, 0.21, 0.73], [9.42, 5.67, 2.71]], "Si": [[2.2, 10.33, 7.96], [5.36, 10.27, 10.7], [9.62, 3.3, 0.18], [9.87, 8.95, 7.11], [9.04, 10.74, 9.95], [8.81, 5.42, 1.05], [8.53, 7.93, 10.14], [8.64, 6.5, 6.94], [7.24, 2.96, 2.7], [7.17, 5.58, 9.8], [6.44, 0.98, 9.26], [7.26, 3.1, 10.24], [9.93, 10.7, 5.52], [4.99, 1.5, 6.52]], "Ta": [[0.89, 2.62, 9.1], [10.82, 4.07, 2.9], [10.2, 7.44, 3.67], [2.17, 6.11, 8.91], [8.39, 5.09, 4.39], [6.69, 8.08, 4.04], [2.44, 6.86, 4.37], [0.38, 2.24, 5.08], [9.14, 2.31, 8.16], [1.5, 8.06, 7.17], [9.65, 5.25, 8.99], [9.32, 9.37, 1.64], [6.6, 4.11, 7.66], [5.63, 4.98, 5.21], [7.86, 1.86, 5.2], [2.41, 10.1, 5.19], [2.34, 3.75, 0.12], [0.99, 10.7, 10.33], [4.78, 2.59, 1.64], [4.72, 4.71, 9.61], [0.59, 7.52, 10.72], [6.2, 5.33, 1.68], [4.89, 0.55, 3.84], [3.28, 8.71, 9.53], [3.22, 4.38, 6.79], [7.42, 8.84, 7.9], [3.65, 1.09, 9.75], [1.91, 1.41, 2.12], [9.35, 1.17, 2.32], [3.55, 6.24, 1.14], [2.7, 3.93, 3.71], [4.91, 7.68, 6.79], [4.18, 9.14, 1.85], [0.18, 4.98, 6.14], [5.86, 7.62, 10.38], [1.35, 9.15, 2.45]]}}, "density": {"method": "The volume that VASP's r²SCAN gave after the learned potential's quench.", "known_error": "Against 31 measured amorphous metals it was 3% high on average, and its root-mean-square error in a change was 9%.", "g_per_cm3": 9.93}, "resistivity": {"method": "Calculated by the Kubo–Greenwood formula, in r²SCAN without spin, by our plane-wave PAW DFT code, at 500 eV on a shifted 3×3×3 mesh. The formula's delta function is broadened to a half-width of 0.1 eV at 1/e of its height. The conductivity is averaged over the axes. The structure is VASP's relaxed one, with no thermal motion, so the temperature enters only by the Fermi function. Spin–orbit coupling, localisation beyond the cell, and a real sample's impurities, voids and surfaces are left out.", "known_error": "Our check covered only alloys that are at least half metal, which this isn't. One paper's six films of Ta, W or Mo, with over half Si and N, came out at 0.4 to 1.1 of their measured values.", "cautions": ["Some of these results are doubtful; see the notes after them."], "at_300_k_microohm_cm": 1000.0, "at_other_broadenings_microohm_cm": {"0.05 eV": 2670.0, "0.2 eV": 592.0, "0.4 eV": 492.0}, "notes_on_the_results": {"cautions": ["In this cell, the program found no broadening at which the conductivity is level at 300 K.", "Halving or doubling the broadening changes it by over a fifth, so it isn't converged."]}}, "density_of_states": {"method": "Our sums over the same levels, in r²SCAN without spin, by our plane-wave PAW DFT code, each broadened by exp(−x²/s²) with s = 0.15 eV, and counting both spins.", "known_error": "It wasn't checked against measurements. A measured Sommerfeld coefficient is larger than the bare one, by the electrons' coupling to vibrations and spins.", "at_the_fermi_level_per_ev_and_atom": 0.19}, "run_times": ["r²SCAN ground state and Kubo–Greenwood sums in our DFT code (100 atoms): 130 s on 16 vCPUs (AMD EPYC)."]}